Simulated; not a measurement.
{"formula": "SrCaPt8B2", "space_group": "P6/mmm", "property": "relaxed structure and formation energy", "method": {"name": "r²SCAN", "program": "our DFT code", "known_error": "On alloys and other crystals with few anions or none in our tests, it missed measured formation enthalpies by 0.05 eV per atom and volumes by 1.5% on average. Its competing phases and elements may have used any of our builds. Put on one zero, their energies agreed within 0.13 meV per atom in nine of ten, but about one magnetic run in fifty ended in another state."}, "notes": ["A learned potential took the relaxation's first steps, and DFT finished it. No distortion of lower symmetry was looked for, except any that an order of spins or orbitals brings, so the crystal may be unstable against one.", "The values with spin–orbit coupling rest on a further run, with no atom moved. All the others leave it out. In our tests on six compounds, our DFT code and VASP differed by 0.01 eV per atom on average in the coupling's effect on the formation energy.", "The hull is built from a list of measured and predicted phases of these elements, in the same method. Most of those were relaxed by a learned potential and then loosely by DFT, which in a few left the potential's cell as it was.", "In our tests the cohesive energies of 22 transition metals missed by 0.4 eV per atom on average, and a compound carries its elements' errors in proportion.", "The states at the Fermi level are averaged over about 0.1 eV.", "A label such as Pt1 counts that element's sites, in the structure's order.", "Our list of phases has no other structure of this formula, so none was compared."], "values": {"formation_energy_eV_per_atom": -0.73, "energy_above_hull_meV_per_atom": 0, "cohesive_energy_eV_per_atom": 5.87, "band_gap_eV": 0.0, "states_at_fermi_level_per_eV_per_atom": 0.44, "unenhanced_sommerfeld_coefficient_mJ_per_K2_per_mol_of_atoms": 1.04, "density_g_per_cm3": 14.39, "volume_Å3_per_atom": 16.44, "magnetic_order": "none", "formation_energy_with_spin_orbit_eV_per_atom": -0.699, "band_gap_with_spin_orbit_eV": 0.0, "states_at_fermi_level_with_spin_orbit_per_eV_per_atom": 0.44, "dimensions_of_bonding": 3, "is_polar": false, "nearest_neighbours_Å": {"Pt–B": 2.17, "Pt–Pt": 2.75, "Ca–Pt": 3.12, "Sr–Pt": 3.18}, "neighbours": {"Sr": "18 Pt (6 at 3.18 and 12 at 3.57 Å) and 2 Ca at 3.77 Å", "Ca": "12 Pt at 3.12 Å, 6 B at 3.18 Å and 2 Sr at 3.77 Å", "Pt1": "9 Pt (6 at 2.78 and 3 at 3.18 Å) and 3 Sr at 3.18 Å", "Pt2": "2 B at 2.17 Å (94° apart), 7 Pt (4 at 2.75, 2 at 2.78 and 1 at 2.97 Å), 2 Ca at 3.12 Å and 2 Sr at 3.57 Å", "B": "6 Pt at 2.17 Å and 3 Ca at 3.18 Å"}, "lowest_mixture_of_other_formulas": [{"formula": "SrPt4B", "space_group": "Pnma", "share_of_atoms": 0.5, "formation_energy_eV_per_atom": -0.705, "structure_is_by_analogy": true}, {"formula": "CaPt6B2", "space_group": "P6/mmm", "share_of_atoms": 0.375, "formation_energy_eV_per_atom": -0.641, "structure_is_by_analogy": true}, {"formula": "CaPt2", "space_group": "Fd-3m", "share_of_atoms": 0.125, "formation_energy_eV_per_atom": -1.024, "structure_is_from": "the Materials Project"}], "energy_above_that_mixture_meV_per_atom": -9}, "structure": {"cell": {"a": 5.5, "c": 7.531}, "sites": [["Sr", "1a", 0, 0, 0], ["Ca", "1b", 0, 0, 0.5], ["Pt", "2c", "1/3", "2/3", 0], ["Pt", "6i", 0.5, 0, 0.303], ["B", "2d", "1/3", "2/3", 0.5]], "relaxed_in": "r²SCAN", "before_relaxation": {"source": "a calculated one, made by putting other elements into a structure from the Materials Project or the Crystallography Open Database and relaxing it with the learned potential PET-OMat", "space_group": "P6/mmm", "cell": {"a": 5.547, "c": 7.548}, "sites": [["Sr", "1a", 0, 0, 0], ["Ca", "1b", 0, 0, 0.5], ["Pt", "2c", "1/3", "2/3", 0], ["Pt", "6i", 0.5, 0, 0.3028], ["B", "2d", "1/3", "2/3", 0.5]]}}, "notes_on_the_results": {"notes": ["The formation energy is relative to fcc Sr (ferromagnetic in r²SCAN, unlike the real metal; the moments lower that metal by about 8 meV per Sr atom), fcc Ca, fcc Pt and α-rhombohedral B.", "The relaxed crystal is itself among the listed phases, one from OQMD.", "No lower state came from starting with parallel or opposed spins."]}, "run_times": {"relaxation_and_ground_state": ["The learned potential PET-MAD, first guess at the structure, which DFT may not use (12 atoms): 11 s on 4 vCPUs (Intel Xeon).", "Our DFT code, r²SCAN single point, 10 runs (12 atoms): from 7 s (245 k-points, light settings) to 16 s (245 k-points, spin-polarised, light settings) on 4 vCPUs (Intel Xeon), summing to 1.7 min.", "Our DFT code, r²SCAN single point, 4 runs (24 atoms, spin-polarised, light settings): from 20 s (147 k-points) to 28 s (144 k-points) on 16 vCPUs (Intel Xeon), summing to 96 s.", "Our DFT code, r²SCAN relaxation, 2 runs (12 atoms): 8 s (245 k-points, 5 steps) and 11 s (567 k-points, 4 steps) on 16 vCPUs (Intel Xeon).", "Our DFT code, r²SCAN single point with band energies (12 atoms, 294 k-points, bands at 109 k-points): 12 s on 16 vCPUs (Intel Xeon).", "Our DFT code, r²SCAN single point with density of states (12 atoms, 108 k-points, 864-point k-mesh for the density of states): 16 s on 4 vCPUs (Intel Xeon).", "Our DFT code, r²SCAN+SOC single point with density of states (12 atoms, 108 k-points, 864-point k-mesh for the density of states): 49 s on 16 vCPUs (Intel Xeon).", "Together these used 56 vCPU-minutes."]}}